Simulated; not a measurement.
{"formula": "BaMgZn2F8", "space_group": "P-1", "property": "electronic permittivity and Born charges", "method": {"name": "HSE06 perturbation theory, with the ions held, on the structure from r²SCAN", "program": "dft", "known_error": "In our tests of HSE06 on 19 crystals without moments, the electronic permittivity was typically 2% from the measured one, and at worst 35% too low."}, "notes": ["The indices and the reflectance, at normal incidence, hold well below the gap and above the vibrations, and the polarisability is by Clausius and Mossotti's relation. A single permittivity is a mean over directions, and the single index and the reflectance follow from the mean electronic permittivity. The principal indices are listed lowest first, and the birefringence is their spread.", "Tensors have x along a and y in the plane of a and b, and a Born tensor is that of the atom at its site's listed position, with a row for each direction of the field. An element's sites are numbered in the structure's order.", "The structure's stability wasn't tested in HSE06.", "The remaining notes are on the crystal's structure and ground state.", "The gap of a halide in r²SCAN is typically 25 to 35% too narrow, by our tests."], "values": {"electronic_permittivity": 2.13, "refractive_index": 1.46, "principal_refractive_indices": [1.427, 1.466, 1.48], "birefringence": 0.054, "reflectance_below_the_gap": 0.035, "electronic_polarisability_Å3_per_formula_unit": 11.0, "electronic_permittivity_tensor": [[2.13, 0.04, -0.03], [0.04, 2.08, 0.05], [-0.03, 0.05, 2.17]], "born_charges_e": [{"site": "Ba", "mean": 2.61, "tensor": [[2.85, 0.02, -0.12], [0, 2.17, 0.11], [-0.18, 0.22, 2.8]]}, {"site": "Mg", "mean": 2.11, "tensor": [[2.08, -0.02, -0.01], [-0.09, 2.18, 0.06], [0.02, -0.06, 2.06]]}, {"site": "Zn", "mean": 2.12, "tensor": [[2.02, 0.23, -0.16], [0.26, 2.09, 0.19], [-0.13, 0.15, 2.23]]}, {"site": "F1", "mean": -1.12, "tensor": [[-1.15, -0.31, 0.01], [-0.25, -1.0, -0.05], [-0.03, -0.04, -1.2]]}, {"site": "F2", "mean": -1.11, "tensor": [[-0.99, -0.33, 0.05], [-0.33, -1.2, 0.05], [0.08, 0.08, -1.13]]}, {"site": "F3", "mean": -1.09, "tensor": [[-1.05, 0.31, 0.03], [0.28, -1.08, -0.02], [0.04, 0.01, -1.15]]}, {"site": "F4", "mean": -1.16, "tensor": [[-1.3, 0.1, 0.12], [0.09, -0.99, -0.26], [0.12, -0.28, -1.19]]}]}, "structure": {"cell": {"a": 4.52, "b": 4.879, "c": 7.727, "alpha": 94.3, "beta": 92.53, "gamma": 93.65}, "sites": [["Ba", "1a", 0, 0, 0], ["Mg", "1b", 0, 0, 0.5], ["Zn", "2i", 0.4742, 0.5419, 0.6881], ["F", "2i", 0.1463, 0.2304, 0.3188], ["F", "2i", 0.1914, 0.2309, 0.7086], ["F", "2i", 0.3257, 0.7304, 0.4844], ["F", "2i", 0.4443, 0.7246, 0.9149]], "relaxed_in": "r²SCAN", "starting_structure": "a calculated one from the Alexandria database"}, "ground_state": {"method": "r²SCAN", "program": "dft", "energy_above_hull_meV_per_atom": 97, "magnetic_order": "none"}, "run_times": {"this_property": ["HSE06 single point (12 atoms, 18 k-points): 10 s on 16 vCPUs (Intel Xeon).", "HSE06 DFPT permittivity and Born charges with their ground state (12 atoms, 18 k-points, further k-points of its own for the field's response): 54 s on 16 vCPUs (Intel Xeon).", "Together these used 17 vCPU-minutes."]}}